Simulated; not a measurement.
{"formula": "PdSiP", "space_group": "C2/m", "property": "relaxed structure and formation energy", "method": {"name": "r²SCAN", "program": "dft", "known_error": "On compounds other than oxides and halides in our tests, it missed measured formation enthalpies by 0.06 eV per atom and volumes by 1.6% on average. Its competing phases and elements may have used any of our builds. Put on one zero, their energies agreed within 0.13 meV per atom in nine of ten, but about one magnetic run in fifty ended in another state."}, "notes": ["A learned potential took the relaxation's first steps, and DFT finished it. No distortion of lower symmetry was looked for, except any that an order of spins or orbitals brings, so the crystal may be unstable against one.", "The hull is built from a list of measured and predicted phases of these elements, in the same method. Most of those were relaxed by a learned potential and then loosely by DFT, which in a few left the potential's cell as it was.", "In our tests the cohesive energies of 22 transition metals missed by 0.4 eV per atom on average, and a compound carries its elements' errors in proportion.", "The states at the Fermi level are averaged over about 0.1 eV.", "The formation energy is relative to fcc Pd (ferromagnetic in r²SCAN, unlike the real metal; the moments lower that metal by about 10 meV per Pd atom), diamond Si and black P (measured enthalpies usually start from red P or else from white P, which lies higher).", "Our list of phases has no other structure of this formula, so none was compared."], "structure": {"cell": {"a": 11.901, "b": 3.505, "c": 5.765, "beta": 118.77}, "sites": [["Pd", "4i", 0.0197, 0, 0.2598], ["Si", "4i", 0.1817, 0, 0.1393], ["P", "4i", 0.1827, 0, 0.7076]], "relaxed_in": "r²SCAN", "before_relaxation": {"source": "a calculated one from the Alexandria database", "space_group": "C2/m", "cell": {"a": 11.979, "b": 3.521, "c": 5.772, "beta": 118.54}, "sites": [["Pd", "4i", 0.0196, 0, 0.2616], ["Si", "4i", 0.1821, 0, 0.1396], ["P", "4i", 0.183, 0, 0.7082]]}}, "values": {"formation_energy_eV_per_atom": -0.356, "energy_above_hull_meV_per_atom": 89, "cohesive_energy_eV_per_atom": 4.41, "band_gap_eV": 0.0, "states_at_fermi_level_per_eV_per_atom": 0.08, "unenhanced_sommerfeld_coefficient_mJ_per_K2_per_mol_of_atoms": 0.2, "density_g_per_cm3": 5.21, "volume_Å3_per_atom": 17.57, "magnetic_order": "none", "dimensions_of_bonding": 3, "is_polar": false, "nearest_neighbours_Å": {"Si–P": 2.25, "Pd–Si": 2.34}, "neighbours": {"Pd": "2 Si at 2.34 and 2.39 Å, 2 P at 2.37 and 2.50 Å and 2 Pd at 2.80 and 3.02 Å", "Si": "3 P (2 at 2.25 and 1 at 2.50 Å) and 2 Pd at 2.34 and 2.39 Å [SiP₃, with angles of 93 and 102°]", "P": "3 Si (2 at 2.25 and 1 at 2.50 Å) and 2 Pd at 2.37 and 2.50 Å"}, "shortest_distances_of_other_pairs_Å": {"Si–Si": 3.29}, "lowest_mixture_of_other_formulas": [{"formula": "SiP", "space_group": "Cmc2_1", "share_of_atoms": 0.4, "formation_energy_eV_per_atom": -0.182, "structure_is_from": "the Materials Project"}, {"formula": "Pd2Si", "space_group": "P-62m", "share_of_atoms": 0.4, "formation_energy_eV_per_atom": -0.683, "structure_is_from": "the Materials Project"}, {"formula": "PdP2", "space_group": "C2/c", "share_of_atoms": 0.2, "formation_energy_eV_per_atom": -0.497, "structure_is_from": "the Materials Project"}], "energy_above_that_mixture_meV_per_atom": 89}, "notes_on_the_results": {"notes": ["Through its 3 P, Si shares edges with 2 Si, and corners with 2 Si (Si–P–Si 102°). That count leaves out Pd.", "No lower state came from starting with parallel spins.", "It has no gap, as the valence and conduction bands overlap, by at least 0.57 eV."]}, "run_times": {"relaxation_and_ground_state": ["The learned potential PET-MAD, first guess at the structure, which DFT may not use (6 atoms): 11 s on 4 vCPUs (Intel Xeon).", "r²SCAN single point, 5 runs (6 atoms): from 11 s (288 k-points, light settings) to 41 s (960 k-points) on 4 vCPUs (Intel Xeon), summing to 1.8 min.", "r²SCAN relaxation (6 atoms, 384 k-points, 8 steps): 11 s on 16 vCPUs (Intel Xeon).", "r²SCAN single point with band energies, 2 runs (6 atoms, 480 k-points): 14 s (bands at 516 k-points) and 15 s (bands at 1,989 k-points) on 16 vCPUs (Intel Xeon).", "r²SCAN single point with band energies, 2 runs (6 atoms, 480 k-points): 13 s (bands at 37 k-points) and 14 s (bands at 17 k-points) on 4 vCPUs (Intel Xeon).", "Together these used 20 vCPU-minutes."]}}